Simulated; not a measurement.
{"formula": "Rb3AuSn4", "space_group": "Pmmn", "property": "electronic permittivity and Born charges", "method": {"name": "HSE06 perturbation theory, with the ions held, on the structure from r²SCAN", "program": "dft", "known_error": "In our tests of HSE06 on 19 crystals without moments, the electronic permittivity was typically 2% from the measured one, and at worst 35% too low."}, "notes": ["The structure's stability wasn't tested in HSE06.", "The values leave out spin–orbit coupling.", "The remaining notes are on the crystal's structure and ground state.", "In an intermetallic compound, boride, carbide or silicide of a transition metal, the gap in r²SCAN can be too wide as well as too narrow."], "caution": "Some of these results are doubtful; see the notes after them.", "values": {"electronic_permittivity": null, "refractive_index": null, "principal_refractive_indices": null, "birefringence": null, "reflectance_below_the_gap": null, "electronic_polarisability_Å3_per_formula_unit": null, "electronic_permittivity_tensor": null, "born_charges_e": null}, "structure": {"origin_choice": 2, "cell": {"a": 7.263, "b": 13.219, "c": 6.625}, "sites": [["Rb", "2a", 0.25, 0.25, 0.0577], ["Rb", "4e", 0.25, 0.0075, 0.669], ["Au", "2b", 0.25, 0.75, 0.8137], ["Sn", "4e", 0.25, 0.6328, 0.1658], ["Sn", "4f", 0.5358, 0.25, 0.5394]], "relaxed_in": "r²SCAN", "starting_structure": "a calculated one from the Materials Project"}, "ground_state": {"method": "r²SCAN", "program": "dft", "energy_above_hull_meV_per_atom": 0, "magnetic_order": "none"}, "notes_on_the_results": {"notes": ["Those differ slightly, which adds to the error of any difference between the runs, and can by itself fail a check.", "The numbers that follow are only as calculated, and are too unsure to count as results. The response to a field didn't converge with the k-points of our usual mesh, and no finer one was run.", "Electronic permittivity ε∞, with the ions held: 7.72 along a, 5.71 along b and 12.65 along c, with a mean of 8.69. Well below the gap and above the vibrations, the mean gives a refractive index of 2.948, and the birefringence is 1.167.", "Born charges in e, as means over directions: Rb1 +1.44 (principal values +0.90, +1.51 and +1.89), Rb2 +1.12 (principal values +0.83, +0.97 and +1.55), Au −0.06 (principal values −0.79, −0.67 and +1.29), Sn1 −0.84 (principal values −1.24, −0.81 and −0.47), Sn2 −0.97 (principal values −1.40, −0.93 and −0.58).", "Where the gap without exact exchange is narrow or closed, as it is here, HSE06's electronic permittivity can be far off."]}, "run_times": {"this_property": ["HSE06 single point (16 atoms, 18 k-points): 71 s on 16 vCPUs (Intel Xeon).", "HSE06 DFPT permittivity and Born charges with their ground state (16 atoms, 18 k-points): 28 min on 32 vCPUs (Intel Xeon).", "r²SCAN DFPT permittivity and Born charges with their ground state (16 atoms, 18 k-points): 5.5 min on 16 vCPUs (Intel Xeon).", "r²SCAN DFPT permittivity and Born charges with their ground state (16 atoms, 48 k-points, 168-point k-mesh for the density and further k-points of its own for the field's response): 3.3 min on 16 vCPUs (AMD EPYC).", "Together these used 18 vCPU-hours."]}}